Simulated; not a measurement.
{"formula": "LaBiS", "space_group": "P4/nmm", "property": "phonon-limited electrical resistivity", "method": {"name": "Harmonic phonons and their coupling to the electrons by linear response in r²SCAN, without spin–orbit coupling, and then the Boltzmann equation, whose result our own script scales to the converged plasma energy", "program": "dft", "known_error": "In our tests it gave 0.35 to 1.6 times the measured resistivities of 37 compounds, and typically 0.85 times."}, "notes": ["The mesh of phonons stands for a supercell 12 Å wide. The electrons' smearing of 0.4 eV, with which the phonons were calculated, can hide a weak charge-density wave. For the sums over the Fermi surface, the phonons and their coupling were interpolated onto a much denser mesh.", "The resistivity that is given without an axis is the inverse of the conductivity's mean over directions, the mean free path is a mean too, and the plasma energy a root mean square.", "Spin–orbit coupling is left out, which may matter with Bi.", "In our tests on 20 superconductors, λ in r²SCAN was typically 1.5 times the value inferred from experiment."], "caution": "Some of these results are doubtful; see the notes after them.", "values": {"resistivity_300K_microohm_cm": 15, "resistivity_by_axis_300K_microohm_cm": {"a": 9.9, "c": 250}, "resistivity_rise_300K_percent_per_K": 0.35, "resistivity_77K_microohm_cm": 2.8, "resistivity_of_8nm_wire_along_best_of_three_axes_300K_microohm_cm": 39, "current_weighted_mean_free_path_300K_nm": 20, "drude_lifetime_300K_fs": 13, "electronic_thermal_conductivity_by_wiedemann_franz_300K_W_per_m_K": 50, "plasma_energy_eV": 5.1, "plasma_energy_by_axis_eV": {"a": 6.3, "c": 0.69}, "root_mean_square_fermi_speed_1e6_m_per_s": 1.49, "states_of_both_spins_at_fermi_level_per_eV_per_atom": 0.13, "electron_phonon_coupling_lambda": 0.25, "transport_electron_phonon_coupling": 0.32, "phonon_energy_below_which_half_of_the_transport_coupling_lies_meV": 13, "phonon_energy_below_which_half_of_the_resistivity_at_77K_lies_meV": 12}, "structure": {"origin_choice": 2, "cell": {"a": 4.28, "c": 9.083}, "sites": [["La", "2c", 0.25, 0.25, 0.3126], ["Bi", "2a", 0.75, 0.25, 0], ["S", "2c", 0.25, 0.25, 0.6286]], "relaxed_in": "r²SCAN+rVV10", "starting_structure": "a calculated one from the Alexandria database"}, "ground_state": {"method": "r²SCAN+rVV10", "program": "dft", "energy_above_hull_meV_per_atom": 0, "magnetic_order": "none"}, "notes_on_the_results": {"notes": ["The ground state is a semimetal, whose bands overlap by under 0.5 eV, so the values depend strongly on where the functional puts the bands' edges. Two such crystals that we compared with measurements got only about a third of their measured resistivities.", "The values aren't for the structure given, but for the one to which it relaxes again in r²SCAN without dispersion forces, where its volume is 1.5% larger.", "In μΩ cm, the resistivity is 1207 times the transport coupling, λ_tr, over the square of the plasma energy in eV, times 0.98 for how fully 300 K excites the phonons, and times 1.01 for the rest: the current favours the states that scatter least, and the bands change within kT of the Fermi level. The rise with temperature and the value at 77 K are by Ziman's formula, which at 77 K lay 10 to 80% above the full Boltzmann equation in our tests.", "The wire is a square one along a, the best of three directions at right angles, whose walls scatter every electron diffusely. Wires in other directions may differ: in our two tests on cubic metals, they gave up to 7% more in NiAl, and about twice as much in ReO₃.", "The mean free path isn't scaled to the converged plasma energy, and its convergence with the mesh for the Fermi surface wasn't checked. With an eighth of the points on the mesh for the Fermi surface, the resistivity comes out 11% lower, and changes by up to 11% along single directions, and the wire's differs by 2%. That is usually mostly the coarser mesh's own error, and no error bar. The full mesh's density of states is within 3% of the converged one. The phonons' own mesh wasn't refined. At q = (0, 0, 0.5), q = (0.5, 0, 0.5) and q = (0.5, 0.5, 0.5) in the reciprocal axes of the cell that is given, where a distortion would double the primitive cell, the phonons are merely interpolated, so an instability there could be missed.", "The remaining notes are on the crystal's structure and ground state.", "Spin–orbit coupling takes the ground state's density of states at the Fermi level from 0.11 to 0.16 per eV per atom."]}, "run_times": {"this_property": ["r²SCAN single point, 3 runs (6 atoms): from 9 s (64 k-points) to 11 s (512 k-points) on 4 vCPUs (Intel Xeon), summing to 30 s.", "r²SCAN relaxation, 2 runs (6 atoms): 18 s (100 k-points, 6 steps) and 20 s (216 k-points, 5 steps) on 4 vCPUs (Intel Xeon).", "r²SCAN DFPT electron–phonon coupling with its ground state, Boltzmann resistivity and Eliashberg equations (6 atoms, 216 k-points, 8-point q-mesh, 4,096-point fine k- and q-mesh): 2.7 h on 32 vCPUs (Intel Xeon).", "Together these used 86 vCPU-hours."]}}